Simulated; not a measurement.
{"formula": "CaGeSi", "space_group": "R-3m", "property": "optical response and colour of a metal", "method": {"name": "r²SCAN", "program": "dft", "known_error": "In our tests on 21 metals, its reflectance near 633 nm missed the measured one by 4 percentage points in the median, but by 19 to 28 in copper, TiN and AuAl₂, and in an earlier test by 38 in VN."}, "notes": ["The spectrum is that of independent particles, without local fields or spin–orbit coupling. The free electrons' damping isn't calculated, but taken as 0.1 eV. The transitions between bands are smeared by 0.1 eV, and their lifetimes, which would smooth peaks and dips, are left out.", "A reflectance is a flat surface's at normal incidence, and the colour is that of its mirror reflection in daylight. They and ε are means over polarisations. The film is free-standing and has that mean ε, and the sunlight is AM1.5G. The sphere is far smaller than the wavelength, and a value for a range is a mean over photon energy.", "The lowest plasmon is taken as the first energy at which ε₁ rises through zero with an ε₂ under 2, or under 5 if that zero is sharp. The strongest peak of energy loss can lie far higher."], "values": {"unscreened_plasma_energy_of_free_electrons_eV": 2.69, "least_unscreened_plasma_energy_over_polarisations_eV": 2.09, "polarisation_of_plasmon_and_onset": "across c", "lowest_plasmon_eV": 0.68, "interband_onset_eV": 0.89, "width_of_clear_window_above_plasmon_eV": 0.2, "reflectance_percent": {"450 nm": 49, "550 nm": 43, "633 nm": 45, "650 nm": 45}, "permittivity_at_633_nm": {"ε1": 17, "ε2": 15}, "interband_ε2": {"0.5 eV": 0.15, "0.75 eV": 0.48, "1 eV": 1.6, "1.25 eV": 4.4, "1.5 eV": 6.4, "2 eV": 15, "3 eV": 21, "5 eV": 9.0}, "colour_CIELAB": {"L*": 72, "a*": 3, "b*": -4, "C*": 5}, "sunlight_absorbed_by_an_opaque_piece_percent": 59, "daylight_through_a_10_nm_film_percent": 27, "width_of_hyperbolic_range_eV": 0.03, "absorption_of_a_small_sphere_in_water_um2_per_um3": {"400 to 700 nm": 8.1, "700 to 1350 nm": 1.9}, "mean_interband_ε2_from_800_to_2500_nm": 2.6}, "structure": {"cell": {"a": 3.936, "c": 30.108}, "sites": [["Ca", "6c", 0, 0, 0.0793], ["Ge", "6c", 0, 0, 0.1848], ["Si", "6c", 0, 0, 0.3465]], "relaxed_in": "r²SCAN", "starting_structure": "a calculated one from the Open Quantum Materials Database"}, "ground_state": {"method": "r²SCAN", "program": "dft", "energy_above_hull_meV_per_atom": 10, "magnetic_order": "none"}, "notes_on_the_results": {"notes": ["The free electrons' plasma energy is 2.69 eV (2.9 across c and 2.1 along c). The plasmon is given for light polarised across c, where the crystal conducts best. With the transitions between bands, the lowest plasmon lies at 0.68 eV, where that polarisation's ε₁ rises through zero and ε₂, with the free electrons' part, is 3.0. With such a loss a zero counts only if its width is under a fifth of its energy, and this one's width is 0.10 eV, which depends on the assumed damping. By axis, the lowest plasmons are: 0.68 eV across c and none under 8 eV (a zero at 0.53 eV is too damped) along c.", "Up to 8 eV, the mean ε₂ of the transitions between bands has a local peak of 21 at 3.0 eV. For light polarised across c, the ε₂ of the transitions between bands first reaches 1 at 0.89 eV. It stays under 1 from the plasmon up to 0.89 eV, which is a clear window of 0.20 eV.", "At 633 nm, depending on the polarisation, it reflects 46% across c and 44% along c, a contrast of 2 points.", "Between 0.5 and 5 eV, a small sphere of it in water absorbs with its most prominent peak at 0.64 eV, where its cross-section for each volume is 13 μm² per μm³ and ε is −2.8 + 3.5i for the polarisation that absorbs most. By 5 eV that cross-section has risen further, to 58. The sphere's plasmon needs ε₁ near −3.5 and a small ε₂.", "From 3.47 eV to 4.62 eV, ε₁ is negative for one polarisation and positive for another, and that is the widest of several such stretches. But to count as hyperbolic it has to be larger in size than ε₂ in both, and no such range is 0.05 eV wide. Within that stretch it comes nearest at 4.37 eV, where ε is −7.7 + 12i across c and 8.6 + 13i along c."]}, "run_times": {"this_property": ["r²SCAN single point with independent-particle optics (6 atoms, 578 k-points, 289-point k-mesh for the optics, 78 bands, k·p interpolation between the k-points): 45 s on 4 vCPUs (AMD EPYC)."]}}